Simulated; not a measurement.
{"formula": "YNi4ZnAl2", "space_group": "R-3m", "property": "electric field gradients and quadrupole couplings", "method": {"name": "r²SCAN", "program": "our DFT code", "known_error": "In our tests on 74 crystals, 83 quadrupole couplings of various elements lay typically 10% from the measured ones, and within 25% four times in five, though small ones can be far off."}, "notes": ["The gradients are for atoms at rest. Vzz is the tensor's principal value of largest size. A coupling is the size of eQVzz/h, for the isotope's tabulated quadrupole moment Q (Stone, IAEA, INDC(NDS)-0833, 2021). A site's number counts its element's sites in the structure's order."], "caution": "Some of these results are doubtful; see the notes after them.", "values": {"sites": {"Y": {"Vzz_1e21_V_per_m2": -4.42, "asymmetry": 0.0}, "Ni1": {"Vzz_1e21_V_per_m2": 0.77, "asymmetry": 0.0, "isotope": "61Ni", "quadrupole_coupling_size_MHz": 3.02, "highest_NQR_line_MHz": 1.51}, "Ni2": {"Vzz_1e21_V_per_m2": -0.96, "asymmetry": 0.0, "isotope": "61Ni", "quadrupole_coupling_size_MHz": 3.77, "highest_NQR_line_MHz": 1.88}, "Zn": {"Vzz_1e21_V_per_m2": -0.29, "asymmetry": 0.0, "isotope": "67Zn", "quadrupole_coupling_size_MHz": 0.847, "highest_NQR_line_MHz": 0.254}, "Al": {"Vzz_1e21_V_per_m2": 2.1, "asymmetry": 0.0, "Vzz_axis": "along c (towards a neighbouring Ni)", "isotope": "27Al", "quadrupole_coupling_size_MHz": 7.44, "highest_NQR_line_MHz": 2.23}}}, "structure": {"cell": {"a": 4.019, "c": 24.376}, "sites": [["Y", "3a", 0, 0, 0], ["Ni", "6c", 0, 0, 0.1315], ["Ni", "6c", 0, 0, 0.405], ["Zn", "3b", 0, 0, 0.5], ["Al", "6c", 0, 0, 0.2374]], "relaxed_in": "r²SCAN", "starting_structure": "a calculated one from the Alexandria database"}, "ground_state": {"method": "r²SCAN", "program": "our DFT code", "energy_above_hull_meV_per_atom": 90, "magnetic_order": "none"}, "notes_on_the_results": {"notes": ["By Löwdin's projections, Al's p orbital along the axis of Vzz holds 0.89 electrons, and the two across it 0.93 each on average. These counts move charge from anions to cations, so they compare only between sites with like neighbours, and to about 0.03 electron. In our tests an imbalance of under 0.2 electron followed the gradient poorly.", "The gradient at Ni1 and Ni2 is less sure than the known error says. In our repeats of gradients over 0.3 × 10²¹ V/m² that passed our other checks, our DFT code's and VASP's sizes differed by over a quarter at 17 of 48 sites of Ni and 12 of 44 of Ir, against 4% of all others.", "At Y, Ni1, Ni2 and Zn, a coarser mesh of k-points may change the gradient by up to a quarter, or by 0.04 × 10²¹ V/m² where it is small."]}, "run_times": {"this_property": ["Our DFT code, r²SCAN single point with electric field gradients, 2 runs (8 atoms): 11 s (2,048 k-points) and 18 s (4,000 k-points) on 16 vCPUs (AMD EPYC).", "Our DFT code, r²SCAN single point (8 atoms, 800 k-points): 26 s on 4 vCPUs (AMD EPYC).", "Together these used 9.5 vCPU-minutes."]}}